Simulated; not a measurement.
{"formula": "CuNb3O8", "space_group": "P2_1/c", "property": "Seebeck coefficient against doping and temperature", "of": {"carriers": "holes"}, "method": {"name": "Boltzmann equation at a constant relaxation time, on r²SCAN's bands with spin–orbit coupling", "program": "The DFT code and BoltzTraP2 26.3.1", "known_error": "In our tests on 18 doped crystals with gaps under 1 eV in r²SCAN, it missed 76 measured coefficients by 24 μV/K in the median, and nine in ten by under 100. Our checks add no k-points between the lines that a note describes, so a value can occasionally be off by several times what they show, above all where many bands cross near an edge, as in a supercell."}, "notes": ["Each mass is that of one parabolic band with as many holes and the same conductivity or Seebeck coefficient. Those are of the holes alone, and count the undoped crystal's own among them.", "While one sign of carrier conducts, the coefficient depends on how the relaxation time changes with energy, and not on its length. The second set of values has scattering in proportion to the density of states, which in doped crystals missed measurements by more, nearly always falling short, and sometimes had the wrong sign.", "Doping only moves the Fermi level in the static crystal's bands, which is crude at 10²¹ per cm³. Phonon drag and polarons are left out, and whether the crystal can be so doped or so heated isn't calculated.", "The remaining notes are on the crystal's structure and ground state.", "r²SCAN binds monovalent Cu in oxides too weakly against divalent Cu and the metal, by about 0.1 eV for each Cu atom in our test against measurement. So it makes Cu₂O unstable against CuO and Cu, though the real one is stable.", "r²SCAN puts Cu's and Ag's filled d levels too high, so such a compound's gap is typically 0.8 to 1.5 eV too narrow, and can close."], "caution": "Some of these results are doubtful; see the notes after them.", "values": {"net_doping_per_cm3": [1e+18, 1e+19, 1e+20, 1e+21], "seebeck_coefficient_microvolt_per_K": {"300 K": [744, 546, 347, 147], "600 K": [309, 584, 396, 197], "900 K": [-190, null, 370, 225]}, "seebeck_coefficient_with_scattering_by_density_of_states_microvolt_per_K": {"300 K": [727, 529, 330, 130], "600 K": [162, 561, 377, 176], "900 K": [-268, null, 332, 206]}, "seebeck_coefficient_by_axis_microvolt_per_K": {"best conducting": {"300 K": [733, 535, 336, 133], "600 K": [283, 572, 384, 184], "900 K": [-207, -77, 357, 215]}, "second": {"300 K": [758, 560, 361, 162], "600 K": [600, 600, 406, 205], "900 K": [116, 241, 410, 230]}, "third": {"300 K": [783, 585, 390, null], "600 K": [null, null, null, null], "900 K": [null, null, null, null]}}, "conductivity_over_relaxation_time_1e18_per_ohm_m_s": {"300 K": [0.0028, 0.028, 0.27, 2.4], "600 K": [0.0028, 0.016, 0.16, 1.4], "900 K": [0.048, 0.046, 0.11, 0.93]}, "conductivity_over_relaxation_time_by_axis_1e18_per_ohm_m_s": {"best conducting": {"300 K": [0.0048, 0.048, 0.47, 4.1], "600 K": [0.0045, 0.025, 0.25, 2.2], "900 K": [0.075, 0.071, 0.16, 1.4]}, "second": {"300 K": [0.0033, 0.033, 0.33, 3.1], "600 K": [0.003, 0.021, 0.21, 1.9], "900 K": [0.036, 0.04, 0.14, 1.3]}, "third": {"300 K": [0.0002, 0.002, 0.02, null], "600 K": [null, null, null, null], "900 K": [null, null, null, null]}}, "undoped_seebeck_coefficient_microvolt_per_K": {"600 K": -229, "900 K": -203}, "undoped_seebeck_coefficient_with_scattering_by_density_of_states_microvolt_per_K": {"600 K": -353, "900 K": -279}, "undoped_seebeck_coefficient_by_axis_microvolt_per_K": {"best conducting": {"600 K": -252, "900 K": -220}, "second": {"600 K": 244, "900 K": 100}, "third": {"600 K": null, "900 K": null}}, "undoped_conductivity_over_relaxation_time_1e18_per_ohm_m_s": {"600 K": 0.0026, "900 K": 0.049}, "undoped_conductivity_over_relaxation_time_by_axis_1e18_per_ohm_m_s": {"best conducting": {"600 K": 0.0043, "900 K": 0.076}, "second": {"600 K": 0.0019, "900 K": 0.036}, "third": {"600 K": null, "900 K": null}}, "undoped_carriers_of_each_sign_per_cm3": {"600 K": 5.9e+17, "900 K": 1.6e+19}, "fermi_level_below_the_valence_band_top_eV": {"300 K": [-0.18, -0.12, -0.06, 0.01], "600 K": [-0.39, -0.28, -0.16, -0.04], "900 K": [-0.43, -0.41, -0.29, -0.11]}, "conductivity_mass_in_electron_masses": {"300 K": [10, 10, 10, 12], "600 K": [18, 18, 18, 20], "900 K": [28, 28, 28, 30]}, "seebeck_mass_in_electron_masses": {"300 K": [7.0, 7.0, 6.9, 5.9], "600 K": [5.1, 5.1, 5.1, 4.7], "900 K": [4.3, null, 4.2, 4.0]}, "highest_power_factor_over_relaxation_time_1e10_W_per_m_K2_s": {"300 K": 5.7, "600 K": 5.5, "900 K": null}, "doping_at_that_power_factor_per_cm3": {"300 K": 6e+20, "600 K": 1e+21, "900 K": null}, "seebeck_coefficient_at_that_power_factor_microvolt_per_K": {"300 K": 188, "600 K": 197, "900 K": null}, "gap_of_these_bands_eV": 0.83}, "structure": {"cell": {"a": 7.523, "b": 5.047, "c": 15.314, "beta": 107.35}, "sites": [["Cu", "4e", 0.2409, 0.244, 0.0801], ["Nb", "4e", 0.0164, 0.7448, 0.1645], ["Nb", "4e", 0.2478, 0.7494, 0.4242], ["Nb", "4e", 0.4911, 0.2378, 0.3324], ["O", "4e", 0.0032, 0.0692, 0.0987], ["O", "4e", 0.0849, 0.581, 0.7844], ["O", "4e", 0.1475, 0.0734, 0.4527], ["O", "4e", 0.2349, 0.6025, 0.1549], ["O", "4e", 0.2782, 0.0781, 0.8452], ["O", "4e", 0.3507, 0.6028, 0.5387], ["O", "4e", 0.416, 0.0724, 0.2182], ["O", "4e", 0.4585, 0.5737, 0.8995]], "relaxed_in": "r²SCAN", "starting_structure": "a calculated one from the Materials Project"}, "ground_state": {"method": "r²SCAN", "program": "dft", "energy_above_hull_meV_per_atom": 18, "magnetic_order": "none"}, "notes_on_the_results": {"notes": ["The undoped crystal's own electrons and holes change the coefficient by 10 μV/K or more up to 10¹⁹ per cm³ at 600 K and up to 10²⁰ at 900 K, and the second set's often at heavier doping and lower temperature too. Those values, of which some even have their sign reversed, hang on the gap, and on giving electrons and holes the same relaxation time. r²SCAN usually makes a gap too narrow. HSE06 gives these bands a gap of 1.76 eV.", "The holes are so heavy that they may hop rather than move in bands, which the calculation assumes.", "The bands have a gap of 0.83 eV, against a gap of 0.85 eV without spin–orbit coupling.", "The sums count the calculated bands' states within 1.2 eV of the band edges, with BoltzTraP2's limit on the Fermi function's argument (fd._FD_XMAX) set to 60. For the second set, our script finds the mean squared velocity at each energy in bins of 0.005 meV, on up to eight randomly shifted k-meshes.", "BoltzTraP2 interpolated the bands from 383 k-points that symmetry leaves distinct, and misses further points near the edges by about 1 meV. The crystal's lattice planes lie up to 14.6 Å apart, so each k-point near a band edge was put on a line of 16 across the zone, at right angles to those planes. As a check, the sums were repeated with lines of half as many, and with a Fourier series that is smoother from one line to the next, each time with other random shifts. That changes the given tables of Seebeck coefficients and conductivities by 5% or less, with a coefficient's size taken as at least 86 μV/K and at most 500. Any that it changes by over 5%, or doesn't give, is null, as is an axis's coefficient wherever its conductivity is. So is any mass or power factor that rests on one, or itself changes by over 10%, or whose best doping isn't settled.", "The undoped values hang on the gap, and the coefficient above all on the assumption that electrons and holes have the same relaxation time. At 300 K so few carriers cross the gap that they aren't given.", "The values without an axis are for grains of all orientations side by side. In so low a symmetry the axes are the conductivity's principal ones, which are found anew at each doping and temperature. It can conduct under 5% as well along the third as it does at best, so the coefficient there is of little use, and a few carriers of the other sign can set it.", "The highest power factor is sought among the dopings of 10¹⁷ to 10²¹ per cm³ that give the coefficient the carriers' own sign, and leave the Fermi level within 0.5 eV of the gap. At 600 K it is still rising at one of those limits."]}, "run_times": {"this_property": ["r²SCAN+SOC single point with band energies, 3 runs (48 atoms, 36 k-points): from 80 s (bands at 26 k-points) to 2.5 min (bands at 47 k-points) on 16 vCPUs (AMD EPYC), summing to 5.7 min.", "r²SCAN+SOC single point with band energies, 4 runs (48 atoms, 36 k-points): from 2.2 min (bands at 78 k-points) to 16 min (bands at 77 k-points) on 16 vCPUs (Intel Xeon), summing to 38 min.", "BoltzTraP2, band interpolation and Boltzmann transport, 3 runs (48 atoms, 38 bands): from 21 s (195 irreducible k-points) to 41 s (383 irreducible k-points) on 4 vCPUs (AMD EPYC), summing to 1.7 min.", "Together these used 12 vCPU-hours."]}}